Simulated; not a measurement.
{"formula": "Sr2NiRhO6", "space_group": "I4/m", "property": "electric field gradients and quadrupole couplings", "method": {"name": "r²SCAN+U (U = 2.4 eV on Ni)", "program": "our DFT code", "known_error": "In our tests on 74 crystals, none a known magnet or with a U, 83 quadrupole couplings lay typically 10% from the measured ones, but small ones can be far off, and in four salts with nearly degenerate d orbitals Fe's Mössbauer splittings were mostly 1.6 to 3 times too large."}, "notes": ["The gradients are for atoms at rest. Vzz is the tensor's principal value of largest size. A coupling is the size of eQVzz/h, for the isotope's tabulated quadrupole moment Q (Stone, IAEA, INDC(NDS)-0833, 2021). A site's number counts its element's sites in the structure's order.", "The gradient at Ni is less sure than the known error says. In our repeats of gradients over 0.3 × 10²¹ V/m² that passed our other checks, our DFT code's and VASP's sizes differed by over a quarter at 17 of 48 sites of Ni and 12 of 44 of Ir, against 4% of all others.", "The remaining notes are on the crystal's structure and ground state.", "r²SCAN+U can choose the wrong magnetic order, or give one to a crystal that really has none."], "caution": "The crystal's structure or ground state is in some doubt; see the notes after the results.", "values": {"sites": {"Sr": {"Vzz_1e21_V_per_m2": -4.34, "asymmetry": 0.01, "isotope": "87Sr", "quadrupole_coupling_size_MHz": 32.0, "highest_NQR_line_MHz": 5.33}, "Ni": {"Vzz_1e21_V_per_m2": 1.56, "asymmetry": 0.09, "isotope": "61Ni", "quadrupole_coupling_size_MHz": 6.11, "highest_NQR_line_MHz": 3.06}, "Rh": {"Vzz_1e21_V_per_m2": 1.46, "asymmetry": 0.29}, "O1": {"Vzz_1e21_V_per_m2": 10.0, "asymmetry": 0.01, "Vzz_axis": "along c (along its bonds to Ni and Rh)", "isotope": "17O", "quadrupole_coupling_size_MHz": 6.22, "highest_NQR_line_MHz": 1.86}, "O2": {"Vzz_1e21_V_per_m2": 10.6, "asymmetry": 0.1, "Vzz_axis": "at right angles to c (towards a neighbouring Rh)", "isotope": "17O", "quadrupole_coupling_size_MHz": 6.58, "highest_NQR_line_MHz": 1.97}}}, "structure": {"cell": {"a": 5.5, "c": 7.932}, "sites": [["Sr", "4d", 0, 0.5, 0.25], ["Ni", "2a", 0, 0, 0], ["Rh", "2b", 0, 0, 0.5], ["O", "4e", 0, 0, 0.257], ["O", "8h", 0.2156, 0.2962, 0]], "relaxed_in": "r²SCAN+U (U = 2.4 eV on Ni)", "starting_structure": "a calculated one from the Alexandria database"}, "ground_state": {"method": "r²SCAN+U", "program": "our DFT code", "energy_above_hull_meV_per_atom": 0, "magnetic_order": "antiferromagnetic"}, "notes_on_the_results": {"notes": ["By Löwdin's projections, O1's p orbital along the axis of Vzz holds 1.51 electrons, and the two across it 1.71 each on average; O2's p orbital along the axis of Vzz holds 1.50 electrons, and the two across it 1.72 each on average. These counts move charge from anions to cations, so they compare only between sites with like neighbours, and to about 0.03 electron. In our tests such counts followed large changes of a gradient, but not always those of about 10%.", "The gradients are those of the magnetic state, whose order, uneven filling of the orbitals or slight distortion can give a site a gradient or an asymmetry that the structure's symmetry forbids. Where it makes a site's atoms differ, the largest is given. Vzz runs from +9.9 to +10.6 at O2. An NQR line leaves out the hyperfine field of that order, which would split it.", "The remaining notes are on the crystal's structure and ground state.", "In its magnetic order, a distortion shifts atoms by up to 0.04 Å, which is averaged out in the structure that is given.", "The crystal has moments on Rh, which has no U, and in our tests on such compounds the gap in r²SCAN+U was typically a third of HSE06's.", "The ground state leaves out spin–orbit coupling, which is strong on Rh, and can change or remove the moments, and with them the order and any gap."]}, "run_times": {"this_property": ["Our DFT code, r²SCAN+U single point with electric field gradients (40 atoms, 128 k-points, spin-polarised): 2.3 min on 16 vCPUs (AMD EPYC).", "Our DFT code, r²SCAN+U single point (40 atoms, 128 k-points, spin-polarised): 2.5 min on 16 vCPUs (AMD EPYC).", "Together these used 77 vCPU-minutes."]}}